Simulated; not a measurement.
{"formula": "CaAsP", "space_group": "C2", "property": "second-order optical susceptibility", "method": {"name": "r²SCAN perturbation theory to third order, for the electrons at low frequency with the ions held", "program": "The DFT code, with our own scripts for the figures over directions", "known_error": "In our tests on CdTe, ZnGeP₂, GaAs and ZnO, whose gaps in r²SCAN are under 1.5 eV, the largest entries were 1.2, 1.2, 1.35 and 3.2 times those measured with infrared light (ZnO's by Zu et al., arXiv:2304.14532), and a smaller entry was far rougher."}, "notes": ["The response has local fields but no excitons, and keeps r²SCAN's own gap, which is about 0.8 eV on its k-mesh, though a mesh can miss the band edges.", "d is half of χ⁽²⁾, in Voigt's notation with x along a, y along b and z normal to both. Symmetry, and Kleinman's at low frequency, gives the entries that aren't listed, and all change sign in the inverted crystal.", "A powder's d is Kurtz and Perry's root mean square over orientations, which ignores phase matching. The largest d is a size, without its sign."], "structure": {"cell": {"a": 5.519, "b": 9.567, "c": 5.728, "beta": 114.66}, "sites": [["Ca", "2a", 0, 0, 0], ["Ca", "2b", 0, 0.265, 0.5], ["As", "4c", 0.0989, 0.5262, 0.2354], ["P", "4c", 0.0879, 0.7419, 0.7132]], "relaxed_in": "r²SCAN", "starting_structure": "a calculated one from the Alexandria database"}, "values": {"powder_d_pm_per_V": 60.3, "largest_d_with_pump_and_harmonic_polarised_alike_pm_per_V": 108, "light_polarised_for_that_d": "along b", "d_pm_per_V": {"d22": 108, "d16": 42.9, "d14": -17.5, "d23": -2.89}, "refractive_indices_for_light_polarised": {"at θ = 56° from z and φ = 0° from x": 3.03, "at θ = 34° from z and φ = 180° from x": 3.565, "along b": 3.718}, "miller_ratio_pm_per_V": 0.046}, "ground_state": {"method": "r²SCAN", "program": "dft", "energy_above_hull_meV_per_atom": 60, "magnetic_order": "none"}, "notes_on_the_results": {"notes": ["Miller's ratio is the powder's d over the cube of the mean linear susceptibility. The run bounds its own numerical error at 1.59 pm/V in an entry of d.", "The remaining notes are on the crystal's structure and ground state.", "At its size, the gap in r²SCAN is typically 20 to 40% too narrow, by our tests, and can be under half the real one."]}, "run_times": {"this_property": ["r²SCAN DFPT Raman tensors and χ⁽²⁾ with their ground state (6 atoms, 4×4×4 k-mesh, 448-point k-mesh for the density and further k-points of its own for the field's response): 8.3 min on 16 vCPUs (Intel Xeon)."]}}